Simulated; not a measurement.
{"formula": "TaVTe3", "space_group": "C2/m", "property": "Bader charges", "method": {"name": "r²SCAN+rVV10, with Bader's analysis of the density", "program": "our DFT code", "known_error": "In our tests on over 100 crystals, our DFT code's and VASP's mean charges of an element differed by 0.01 e in the median, and by about 0.3 e at most, in perchlorates, where our DFT code's match a calculation with all the electrons."}, "notes": ["Sites are numbered by element in the order of the structure's list, and are given only where an element's atoms differ by 0.05 e or more.", "A Bader charge is not an oxidation state: in a salt it's usually smaller, and in an alloy it also counts how the atoms share the space.", "Our own script averages the atoms' charges, and gives any maximum of the density on a bond between two like atoms of a non-metal or metalloid to those atoms.", "Electrons between the atoms, as in an electride, count as an atom's unless the density has a maximum there.", "The values leave out spin–orbit coupling.", "The remaining notes are on the crystal's structure and ground state.", "r²SCAN+rVV10 can give a metal moments that are too large, or that the real one lacks, and can choose the wrong order."], "caution": "The crystal's structure or ground state is in some doubt; see the notes after the results.", "values": {"mean_charges_e": {"Ta": 1.04, "V": 0.95, "Te": -0.66}, "charges_of_unlike_sites_e": {"Te1": -0.73, "Te2": -0.62, "Te3": -0.65}, "mean_basin_volumes_Å3": {"Ta": 16.0, "V": 11.9, "Te": 33.6}}, "structure": {"cell": {"a": 14.612, "b": 3.473, "c": 12.592, "beta": 126.2}, "sites": [["Ta", "4i", 0.0873, 0, 0.1427], ["V", "4i", 0.2625, 0, 0.6157], ["Te", "4i", 0.0861, 0, 0.3628], ["Te", "4i", 0.3233, 0, 0.3042], ["Te", "4i", 0.3939, 0, 0.0245]], "relaxed_in": "r²SCAN+rVV10", "starting_structure": "a calculated one, made by putting other elements into a structure from the Materials Project or the Crystallography Open Database and relaxing it with the learned potential PET-OMat"}, "ground_state": {"method": "r²SCAN+rVV10", "program": "our DFT code", "energy_above_hull_meV_per_atom": 91, "magnetic_order": "antiferromagnetic"}, "notes_on_the_results": {"notes": ["The remaining notes are on the crystal's structure and ground state.", "The ground state's bands, in r²SCAN+rVV10, touch or overlap only slightly, and that functional can close a real gap.", "Spin–orbit coupling takes the ground state's density of states at the Fermi level from 0.13 to 0.16 per eV per atom."]}, "run_times": {"this_property": ["Our DFT code, r²SCAN+rVV10 single point with Bader charges (20 atoms, 200 k-points, spin-polarised): 4.2 min on 16 vCPUs (AMD EPYC)."]}}